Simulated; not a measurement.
{"formula": "MoCrAs2", "space_group": "Imm2", "property": "relaxed structure and formation energy", "method": {"name": "r²SCAN", "program": "dft", "known_error": "On magnetic metals in our tests, it missed measured formation enthalpies by 0.08 eV per atom and volumes by 2% on average. Its competing phases and elements may have used any of our builds. Put on one zero, their energies agreed within 0.13 meV per atom in nine of ten, but about one magnetic run in fifty ended in another state."}, "notes": ["A learned potential took the relaxation's first steps, and DFT finished it. No distortion of lower symmetry was looked for, except any that an order of spins or orbitals brings, so the crystal may be unstable against one.", "The hull is built from a list of measured and predicted phases of these elements, in the same method. Most of those were relaxed by a learned potential and then loosely by DFT, which in a few left the potential's cell as it was.", "In our tests the cohesive energies of 22 transition metals missed by 0.4 eV per atom on average, and a compound carries its elements' errors in proportion.", "The states at the Fermi level are averaged over about 0.1 eV.", "A label such as As1 counts that element's sites, in the structure's order.", "r²SCAN puts the magnetic metals Cr, Fe and Co too low in energy beside many of their compounds, so one that has been made can seem unstable, most of all where that element is among its competing phases. In our tests, the formation energies of CoSb, Co₂P, Zr₂Co, HfCo₂, FeGe, FeSi and Cr₃Si lay about 0.1 to 0.2 eV per atom above measured ones, but those of Pt's alloys with Cr or Fe (CrPt₃, FePt, FePt₃ and Fe₃Pt) lay about as far below.", "r²SCAN can give a metal moments that are too large, or that the real one lacks, and can choose the wrong order."], "structure": {"cell": {"a": 3.329, "b": 3.377, "c": 11.269}, "sites": [["Mo", "2a", 0, 0, 0], ["Cr", "2b", 0, 0.5, 0.2403], ["As", "2a", 0, 0, 0.4092], ["As", "2b", 0, 0.5, 0.6689]], "relaxed_in": "r²SCAN", "before_relaxation": {"source": "a calculated one from the Alexandria database", "space_group": "Imm2", "cell": {"a": 3.312, "b": 3.378, "c": 11.242}, "sites": [["Mo", "2a", 0, 0, 0], ["Cr", "2b", 0, 0.5, 0.2447], ["As", "2a", 0, 0, 0.409], ["As", "2b", 0, 0.5, 0.6716]]}}, "values": {"formation_energy_eV_per_atom": -0.211, "energy_above_hull_meV_per_atom": 146, "cohesive_energy_eV_per_atom": 3.93, "band_gap_eV": 0.0, "states_at_fermi_level_per_eV_per_atom": 0.33, "unenhanced_sommerfeld_coefficient_mJ_per_K2_per_mol_of_atoms": 0.79, "density_g_per_cm3": 7.81, "volume_Å3_per_atom": 15.83, "magnetic_order": "antiferromagnetic", "kind_of_order_is_decided_in_this_method": true, "net_moment_μB_per_formula_unit": 0.0, "dimensions_of_bonding": 3, "is_polar": true, "nearest_neighbours_Å": {"Cr–As": 2.5, "Mo–As": 2.53}, "neighbours": {"Mo": "6 As (2 at 2.53 and 4 at 2.58 Å), 4 Cr (2 at 3.19 and 2 at 3.37 Å) and 4 Mo (2 at 3.33 and 2 at 3.38 Å) [MoAs₆ trigonal prism]", "Cr": "6 As (4 at 2.50 and 2 at 2.54 Å) and 2 Mo at 3.19 Å [CrAs₆ trigonal prism]", "As1": "2 Cr at 2.54 Å and 4 Mo at 2.58 Å", "As2": "4 Cr at 2.50 Å and 2 Mo at 2.53 Å"}, "shortest_distances_of_other_pairs_Å": {"Cr–Cr": 3.33}, "lowest_mixture_of_other_formulas": [{"formula": "CrAs", "space_group": "P6_3/mmc", "share_of_atoms": 0.5, "formation_energy_eV_per_atom": -0.404, "structure_is_from": "the Materials Project"}, {"formula": "Mo5As4", "space_group": "I4/m", "share_of_atoms": 0.321, "formation_energy_eV_per_atom": -0.315, "structure_is_from": "the Materials Project"}, {"formula": "Mo2As3", "space_group": "C2/m", "share_of_atoms": 0.179, "formation_energy_eV_per_atom": -0.299, "structure_is_from": "the Materials Project"}], "energy_above_that_mixture_meV_per_atom": 146}, "notes_on_the_results": {"notes": ["Through its 6 As, Mo shares faces with 2 Mo, edges with 2 Mo and 4 Cr, and corners with 4 Mo (Mo–As–Mo 133°) and 8 Cr. Through its 6 As, Cr shares faces with 2 Cr, edges with 4 Mo and 2 Cr, and corners with 8 Mo and 4 Cr (Cr–As–Cr 143°).", "The formation energy is relative to bcc Mo, antiferromagnetic bcc Cr and black As (not its usual form).", "Another structure of this formula, one from the Materials Project in space group Pmc2_1, lies 56 meV per atom below the crystal. That structure has a formation energy of −0.266 eV per atom and 16.3 Å³ per atom, and is listed with 8 atoms in its primitive cell. On its own mesh of k-points, that structure's gap is zero in r²SCAN (a full calculation may find another magnetic order, and a gap that differs by about 1 eV)."]}, "run_times": {"relaxation_and_ground_state": ["The learned potential PET-OMat, first guess at the structure, which DFT may not use (4 atoms): 8 s on 4 vCPUs (AMD EPYC).", "r²SCAN single point, 8 runs: from 10 s (4 atoms, 512 k-points, light settings) to 41 s (8 atoms, 256 k-points, spin-polarised, light settings) on 4 vCPUs (Intel Xeon), summing to 3.1 min.", "r²SCAN single point, 3 runs (spin-polarised): from 22 s (8 atoms, 726 k-points) to 44 s (16 atoms, 144 k-points, light settings) on 16 vCPUs (Intel Xeon), summing to 98 s.", "r²SCAN relaxation, 4 runs (spin-polarised): from 18 s (4 atoms, 720 k-points, 7 steps) to 64 s (4 atoms, 3,200 k-points, 5 steps) on 16 vCPUs (Intel Xeon), summing to 2.2 min.", "r²SCAN single point with band energies (8 atoms, 726 k-points, bands at 290 k-points, spin-polarised): 48 s on 16 vCPUs (Intel Xeon).", "Together these used 86 vCPU-minutes."]}}